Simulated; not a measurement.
{"formula": "V4InGaN2", "space_group": "P-6m2", "property": "electric field gradients and quadrupole couplings", "method": {"name": "r²SCAN", "program": "dft", "known_error": "In our tests on 74 crystals, none a known magnet or with a U, 83 quadrupole couplings lay typically 10% from the measured ones, but small ones can be far off, and in four salts with nearly degenerate d orbitals Fe's Mössbauer splittings were mostly 1.6 to 3 times too large."}, "notes": ["The gradients are for atoms at rest. Vzz is the tensor's principal value of largest size. A coupling is the size of eQVzz/h, for the isotope's tabulated quadrupole moment Q (Stone, IAEA, INDC(NDS)-0833, 2021). A site's number counts its element's sites in the structure's order.", "Spin–orbit coupling is left out, which can move the gradients at and beside In. In our tests it moved some heavy elements' by next to nothing, and Bi's in Bi₂Se₃ by over half.", "The gradients are those of the magnetic state, whose order, uneven filling of the orbitals or slight distortion can give a site a gradient or an asymmetry that the structure's symmetry forbids. Where it makes a site's atoms differ, the largest is given. An NQR line leaves out the hyperfine field of that order, which would split it.", "The remaining notes are on the crystal's structure and ground state.", "r²SCAN can give a metal moments that are too large, or that the real one lacks, and can choose the wrong order."], "caution": "Some of these results are doubtful; see the notes after them.", "structure": {"cell": {"a": 3.012, "c": 12.899}, "sites": [["V", "2g", 0, 0, 0.3395], ["V", "2h", "1/3", "2/3", 0.182], ["In", "1a", 0, 0, 0], ["Ga", "1d", "1/3", "2/3", 0.5], ["N", "2i", "2/3", "1/3", 0.2592]], "relaxed_in": "r²SCAN", "starting_structure": "a calculated one from the Open Quantum Materials Database"}, "values": {"sites": {"V1": {"Vzz_1e21_V_per_m2": 0.17, "asymmetry": 0.0, "isotope": "51V", "quadrupole_coupling_size_MHz": 0.218, "highest_NQR_line_MHz": 0.047}, "V2": {"Vzz_1e21_V_per_m2": -0.28, "asymmetry": 0.0, "isotope": "51V", "quadrupole_coupling_size_MHz": 0.356, "highest_NQR_line_MHz": 0.076}, "In": {"Vzz_1e21_V_per_m2": -22.0, "asymmetry": 0.0, "isotope": "115In", "quadrupole_coupling_size_MHz": 410, "highest_NQR_line_MHz": 68.4}, "Ga": {"Vzz_1e21_V_per_m2": -14.6, "asymmetry": 0.0, "Vzz_axis": "along c", "isotope": "69Ga", "quadrupole_coupling_size_MHz": 60.4, "highest_NQR_line_MHz": 30.2}, "N": {"Vzz_1e21_V_per_m2": -0.15, "asymmetry": 0.0, "isotope": "14N", "quadrupole_coupling_size_MHz": 0.072, "highest_NQR_line_MHz": 0.054}}}, "ground_state": {"method": "r²SCAN", "program": "dft", "energy_above_hull_meV_per_atom": 65, "magnetic_order": "antiferromagnetic", "kind_of_order_is_decided_in_this_method": false}, "notes_on_the_results": {"notes": ["By Löwdin's projections, Ga's p orbital along the axis of Vzz holds 1.07 electrons, and the two across it 0.67 each on average. These counts move charge from anions to cations, so they compare only between sites with like neighbours, and to about 0.03 electron. In our tests such counts followed large changes of a gradient, but not always those of about 10%.", "At V1, V2, In and N, a coarser mesh of k-points may change the gradient by up to a quarter, or by 0.04 × 10²¹ V/m² where it is small.", "The remaining notes are on the crystal's structure and ground state.", "The magnetic order is undecided, since the lowest states are too close to rank with confidence."]}, "run_times": {"this_property": ["r²SCAN single point with electric field gradients, 2 runs (16 atoms, spin-polarised): 38 s (512 k-points) and 55 s (1,323 k-points) on 16 vCPUs (AMD EPYC).", "r²SCAN single point (16 atoms, 578 k-points, spin-polarised): 48 s on 16 vCPUs (AMD EPYC).", "Together these used 38 vCPU-minutes."]}}